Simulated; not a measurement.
{"formula": "FeSi", "space_group": "P2_13", "property": "an error bar on a formation energy", "method": {"name": "BEEF-vdW's ensemble, starting from the crystal as relaxed in r²SCAN", "program": "VASP 6.6.1", "settings": {"compare": "elements"}, "run_in": "BEEF-vdW", "as_run": ["Energies in BEEF-vdW, by VASP. Each spread is one standard deviation over its ensemble of functionals, with the structures and densities held.", "The crystal was relaxed again in BEEF-vdW, from its ground state's magnetic order, and its volume grew by 0.2% and it lost its moments."], "by_quantity": ["formation energy: BEEF-vdW, with its ensemble's spread"], "in_general": "The crystal, its elements and competing phases are relaxed in BEEF-vdW, a trained functional with an ensemble of variants (Wellendorff et al., 2012). Of our 124 nonmagnetic compounds, 65% had a measured enthalpy within one spread. BEEF-vdW's formation enthalpies were 0.18 eV per atom too shallow for insulators, 0.12 for carbides, nitrides and borides, and about right for intermetallics. The spread misses errors that all variants share, as in NiO. VASP gives the energies, their parts, forces and stresses, and ASE makes the ensemble's members from the parts. Our own scripts step the structures to their minima, take differences between phases, and work out the members' spread and shares."}, "notes": ["Energies in BEEF-vdW, by VASP. Each spread is one standard deviation over its ensemble of functionals, with the structures and densities held.", "It wasn't set against any competing phase.", "All the ensemble's functionals are GGAs, so its spread leaves out what a U or exact exchange would do to d or f electrons with moments. Our 124 test compounds had no moments."], "structure": {"cell": {"a": 4.445}, "sites": [["Fe", "4a", 0.1109, 0.1109, 0.1109], ["Si", "4a", 0.4052, 0.4052, 0.4052]], "relaxed_in": "r²SCAN", "starting_structure": "a calculated one from the Materials Project"}, "values": {"formation_energy_in_BEEF-vdW_in_eV_per_atom": -0.437, "spread_of_the_formation_energy_over_BEEF-vdW's_ensemble_in_eV_per_atom": 0.212}, "notes_on_the_results": {"notes": ["The crystal was relaxed again in BEEF-vdW, from its ground state's magnetic order, and its volume grew by 0.2% and it lost its moments.", "Formation energy: −0.437 eV per atom, with a spread of 0.212, from ferromagnetic bcc Fe (space group Im-3m) and Si (space group Fd-3m)."], "on_the_method": {"uncertainty_of_the_calculation": {"formation energy": "0.21 eV per atom"}}}, "run_times": {"this_calculation": ["VASP, BEEF-vdW single point, 3 runs (16 atoms): from 2.0 min (144 k-points) to 8.4 min (24 k-points, spin-polarised, light settings) on 32 vCPUs, summing to 12 min.", "The learned potential PET-OMat, finite-difference Hessian to precondition DFT's relaxation, 3 runs (16 atoms): 10 to 15 s each on 4 vCPUs (AMD EPYC), summing to 36 s.", "VASP, BEEF-vdW relaxation, 3 runs (16 atoms): from 7.5 min (64 k-points, 5 steps) to 97 min (120 k-points, spin-polarised, 4 steps) on 32 vCPUs (AMD EPYC), summing to 2.0 h.", "VASP, BEEF-vdW single point with its error ensemble (16 atoms, 144 k-points): 69 s on 32 vCPUs (Intel Xeon).", "VASP, BEEF-vdW single point with its error ensemble, 2 runs: 25 s (2 atoms, 8×8×8 k-mesh) and 33 s (1 atom, 21×21×21 k-mesh, spin-polarised) on 16 vCPUs (AMD EPYC).", "Together these used 71 vCPU-hours."]}}